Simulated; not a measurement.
{"formula": "Cr3Co2N", "space_group": "P4_132", "property": "orbital make-up of the electronic states", "method": {"name": "r²SCAN, with Löwdin's projections of the states", "program": "our DFT code", "known_error": "In our tests on 61 crystals, our DFT code and VASP agreed within 0.05 eV on a centre and 1 point on a share nine times in ten, but another choice of orbitals often changes a share by 10 to 60% of itself, and typically moves a centre by 0.1 eV, or by 0.3 for an early metal's d and 0.7 for a metal's p."}, "notes": ["Our DFT code projects the states on free atoms' orbitals, made orthogonal by Löwdin's method, and our own script averages over energy, so counts and shares are approximate.", "A shell's centre is the mean energy of the middle 80% of its filled states, over all its element's atoms, and its marks are the means around their 10% and 90% points. Its count includes its share of the bonds, so a formally empty shell has one too.", "What a shell has below the lowest energy that is counted, as in the 2s bands of N, O and F, is left out, so its count can be short.", "Energies are from the Fermi level, and states are counted down to −12 eV. A shell may have gaps between its marks, so its centre is a mean and needn't be a level. Weight in a distant band can pull a mark far out, and the centre too.", "Densities of states are of both spins, and are converged to about 5%, except beside narrow peaks and in dips. Those at the Fermi level are averaged over about 0.1 eV, so beside a steep edge they take in its tail.", "The rest of the states lies in shells that aren't named, such as most elements' outer s, or in no orbital, as between the atoms. Most metals' empty p shells aren't projected on, so their neighbours' counts and shares take in part of that weight.", "The remaining notes are on the crystal's structure and ground state.", "r²SCAN can give a metal moments that are too large, or that the real one lacks, and can choose the wrong order.", "r²SCAN puts the magnetic metals Cr, Fe and Co too low in energy beside many of their compounds, so this crystal's energy above the hull may be too high."], "caution": "The crystal's structure or ground state is in some doubt; see the notes after the results.", "structure": {"cell": {"a": 6.387}, "sites": [["Cr", "12d", 0.125, 0.2109, 0.4609], ["Co", "8c", 0.0747, 0.0747, 0.0747], ["N", "4a", 0.375, 0.375, 0.375]], "relaxed_in": "r²SCAN", "starting_structure": "a calculated one from the Alexandria database"}, "values": {"filled_shells": {"Cr 3d": {"electrons_per_atom": 4.9, "centre_eV": -2.35, "lower_mark_eV": -5.5, "upper_mark_eV": -0.5}, "Co 3d": {"electrons_per_atom": 7.7, "centre_eV": -2.52, "lower_mark_eV": -4.2, "upper_mark_eV": -0.8}, "N 2p": {"electrons_per_atom": 4.2, "centre_eV": -5.88, "lower_mark_eV": -7.3, "upper_mark_eV": -2.8}}, "states_at_the_fermi_level_per_eV_per_atom": 0.46, "mean_states_per_eV_per_atom_in_ranges_from_the_fermi_level": {"−1.5 to 0 eV": 1.05, "−0.3 to 0 eV": 0.68, "0 to 0.3 eV": 0.45, "0 to 1.5 eV": 0.84}, "shares_at_the_fermi_level_percent": {"Cr 3d": 58, "Co 3d": 28, "N 2p": 4, "the rest": 11}, "states_at_the_fermi_level_per_eV_per_atom_of_its_element": {"Cr 3d": 0.53, "Co 3d": 0.38, "N 2p": 0.11}}, "ground_state": {"method": "r²SCAN", "program": "our DFT code", "energy_above_hull_meV_per_atom": 152, "magnetic_order": "ferrimagnetic"}, "notes_on_the_results": {"notes": ["Within 1.5 eV of the Fermi level the density of states, per eV and atom and averaged over about 0.1 eV, is highest (1.43) at the lower end of that range. Within 1.5 eV of the Fermi level it is lowest (0.40) at +0.10 eV.", "The remaining notes are on the crystal's structure and ground state.", "A non-collinear magnetic order, of which none was calculated, is likely to be lower.", "In its magnetic order, a distortion strains the crystal by up to 0.3% and shifts atoms by up to 0.04 Å, which is averaged out in the structure that is given."]}, "run_times": {"this_property": ["Our DFT code, r²SCAN single point with density of states (24 atoms, 6×6×6 k-mesh, 11×11×11 k-mesh for the density of states, spin-polarised): 10 min on 16 vCPUs (Intel Xeon)."]}}